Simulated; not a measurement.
{"property": "how strain changes a hop's barrier", "host": "wurtzite AlN", "formula": "AlN", "defect": "an interstitial Li", "symbol": "Li_i", "method": "Plane-wave PAW DFT, in a supercell of 160 sites with one k-point away from Γ, Gaussian smearing of 0.01 eV and no symmetry, at 0 K and without vibrations, dispersion or spin–orbit coupling. The starts are the lowest form and the highest saddle of the lowest path for long-range travel that a search with elastic bands had found in r²SCAN, without strain and with an older build. r²SCAN relaxed the atoms to 0.005 eV/Å without strain, and to 0.01 at each strain of the series. The saddle, to twice those forces, came from a minimum-mode search that tested its curvature and order once but not its ends, and was mostly followed by relaxations across that mode and our own Newton steps along it. HSE06 and PBEsol each moved the atoms again, without strain. Each method has its own lattice and elastic constants, and its cutoff's middle is 570 eV in r²SCAN, 510 eV in HSE06 and 510 eV in PBEsol. Each relaxed cell was searched for lower electronic states. A strained one starts from the unstrained structure and magnetic order, so another form may come lower under strain. Dipoles come from the stress less the perfect supercell's, averaged over the defect's own symmetry. Charged formation energies have Kumagai and Oba's correction, with r²SCAN's static permittivity and its slope in the strain. Their dipoles take the band edge's own slope, in place of the program's estimated offset. A barrier is a plain difference of energies.", "known_error": "This kind missed its check against measurements. The main methods missed five measured migration volumes, all small, by 93% of their mean size on average. Only one was in a host with a gap, germanium, where r²SCAN has the right sign but over twice the size. No saddle's anisotropy was checked. A migration volume can depend on the supercell's size, mostly in oxides and Ge. In r²SCAN a larger supercell changed 13 of 77 migration volumes by over 10% and 0.5 Å³, with a median of 19% among those. Ten of them were among the 32 in oxides, and two among the five in Ge.", "definitions": "Strain and stress are positive in tension. The conventional cell's a lies along x and its b in the plane of x and y, and tensors are listed as xx, yy, zz, yz, xz and xy. The elastic dipole is minus the formation energy's slope in the strain, with the atoms' chemical potentials fixed. The relaxation volume is that energy's slope in the pressure, where 1 Å³ is 6.24 meV/GPa. It's the crystal's change of volume at a fixed number of sites. An atom's listed neighbours are only its nearest, and may leave out bonds that are over about a tenth longer. A charged defect's values depend on where its electrons go, and have the Fermi level tied to the valence band's top unless they name the conduction band. Where a strain splits either edge, dipoles and slopes take its mean. The barrier is the saddle's energy over the lowest form's, which needn't lie beside it, and leaves out the defect's formation. The migration dipole is the saddle's less the mean over the lowest form's orientations, and a positive migration volume means that pressure raises the barrier. Under biaxial strain the crystal is a film on the named plane with a free face, and under uniaxial stress a bar along the named direction with free sides, both by linear elasticity.", "notes": ["This charge needn't be the stable one at a given Fermi level.", "Without strain, one such path runs only along one line, or any equivalent one, and the search found none as low that spreads further."], "host_crystal": {"space_group": "P6_3mc", "a_b_c_Å": {"r²SCAN": [3.107, 3.107, 4.979], "HSE06": [3.105, 3.105, 4.968], "PBEsol": [3.113, 3.113, 4.982]}, "volume_per_atom_Å3": {"r²SCAN": 10.41, "HSE06": 10.37, "PBEsol": 10.45}, "bulk_modulus_GPa": {"r²SCAN": 210, "HSE06": 212, "PBEsol": 200}, "elastic_constants_in_r²SCAN_GPa": {"C11": 407, "C12": 137, "C13": 105, "C33": 383, "C44": 123, "C66": 135}, "band_gap_eV": {"r²SCAN": 4.91, "HSE06": 5.62, "PBEsol": 4.11}, "gap_under_pressure_meV_per_GPa": {"r²SCAN": 42.1, "HSE06": 43.7, "PBEsol": 41.2}}, "lowest_form": {"charge": 1, "net_spin_μB": 0, "structure_in_r²SCAN": {"point_group_within_0.1_Å": "3m", "in_words": "One Li lies between the sites, with 3 N at 1.92 Å and 6 Al at 2.23 to 2.36 Å.", "nearest_atoms_Å": ["Li 0.00 0.00 0.00", "N -1.52 -0.88 0.77", "N 1.52 -0.88 0.77", "N 0.00 1.76 0.77", "Al 1.64 -0.95 -1.18", "Al -1.64 -0.95 -1.18", "Al 0.00 1.90 -1.18", "Al -1.61 0.93 1.44", "Al 0.00 -1.86 1.45", "Al 1.61 0.93 1.44"]}, "Bader_charges_and_volumes_in_r²SCAN": "Li +0.84 e and 2.4 Å³; the perfect host's Al +2.50 e and 3.7 Å³; the perfect host's N -2.50 e and 17.1 Å³", "elastic_dipole_eV": {"r²SCAN": [2.6, 2.6, 10.5, 0.0, 0.0, 0.0], "HSE06": [2.3, 2.3, 10.0, 0.0, 0.0, 0.0], "PBEsol": [2.5, 2.5, 10.2, 0.0, 0.0, 0.0]}, "relaxation_volume_Å3": {"r²SCAN": 4.3, "HSE06": 4.0, "PBEsol": 4.3}, "relaxation_volume_with_the_Fermi_level_at_the_conduction_band_Å3": {"r²SCAN": 11.0, "HSE06": 11.0, "PBEsol": 10.9}}, "saddle": {"charge": 1, "net_spin_μB": 0, "structure_in_r²SCAN": {"point_group_within_0.1_Å": "3m", "in_words": "One Li lies between the sites, with 3 N at 1.81 Å and 3 Al at 2.02 Å.", "nearest_atoms_Å": ["Li 0.00 0.00 0.00", "N 0.00 -1.77 -0.39", "N 1.53 0.88 -0.39", "N -1.53 0.88 -0.39", "Al 1.74 -1.01 0.19", "Al -1.74 -1.01 0.19", "Al 0.00 2.02 0.19"]}, "Bader_charges_and_volumes_in_r²SCAN": "Li +0.82 e and 2.3 Å³", "elastic_dipole_eV": {"r²SCAN": [7.2, 7.2, 8.8, 0.0, 0.0, 0.0], "HSE06": [6.9, 6.9, 8.5, 0.0, 0.0, 0.0], "PBEsol": [6.9, 6.9, 8.8, 0.0, 0.0, 0.0]}, "relaxation_volume_Å3": {"r²SCAN": 6.0, "HSE06": 5.7, "PBEsol": 6.1}, "relaxation_volume_with_the_Fermi_level_at_the_conduction_band_Å3": {"r²SCAN": 12.7, "HSE06": 12.7, "PBEsol": 12.7}}, "hop": {"largest_moves_between_its_ends": "Li by (0.0, 0.0, 2.5) Å", "barrier_eV": {"r²SCAN": 1.43, "HSE06": 1.42, "PBEsol": 1.37}, "migration_dipole_eV": {"r²SCAN": [4.6, 4.6, -1.6, 0.0, 0.0, 0.0], "HSE06": [4.5, 4.5, -1.5, 0.0, 0.0, 0.0], "PBEsol": [4.4, 4.4, -1.4, 0.0, 0.0, 0.0]}, "migration_volume_Å3": {"r²SCAN": 1.7, "HSE06": 1.7, "PBEsol": 1.7}, "slopes_of_the_barrier": {"meV_per_%_of_biaxial_strain": {"(0 0 1)": {"r²SCAN": -100, "HSE06": -99, "PBEsol": -95}}, "meV_per_%_of_strain_under_uniaxial_stress": {"[1 0 0]": {"r²SCAN": -36, "HSE06": -35, "PBEsol": -33}}}, "classical_rates_with_an_assumed_prefactor_of_1e13_per_s": {"at_400_°C": {"log10_of_hops_per_s": {"r²SCAN": 2.3, "HSE06": 2.4, "PBEsol": 2.7}, "factor_at_1_GPa_of_pressure": {"r²SCAN": 0.83, "HSE06": 0.83, "PBEsol": 0.83}, "range_of_the_methods_in_decades": 0.5}, "at_1000_°C": {"log10_of_hops_per_s": {"r²SCAN": 7.3, "HSE06": 7.4, "PBEsol": 7.6}, "factor_at_1_GPa_of_pressure": {"r²SCAN": 0.91, "HSE06": 0.91, "PBEsol": 0.91}, "range_of_the_methods_in_decades": 0.2}}}, "agreement_of_the_methods": "Each of the defect's volumes and slopes has 3 methods. Of the 7 that aren't close to zero, they agree on every sign, and their range is a median 5% of the largest size.", "series_in_r²SCAN": {"hydrostatic_pressure": {"volume_change_%": [-1.5, 0.0, 1.5], "pressure_GPa": [3.24, 0.0, -3.05], "lowest_form": {"mean_distance_from_Li_to_its_3_nearest_N_Å": [1.916, 1.922, 1.926]}, "saddle": {"mean_distance_from_Li_to_its_3_nearest_N_Å": [1.799, 1.81, 1.822]}, "barrier_eV": [1.465, 1.431, 1.398]}, "biaxial_strain_on_(0 0 1)": {"strain_%": [-2.0, -1.0, 0.0, 1.0, 2.0], "stress_GPa": [-10.58, -5.08, 0.0, 4.68, 8.97], "volume_change_per_unit_strain": 1.45, "lowest_form": {"mean_distance_from_Li_to_its_3_nearest_N_Å": [1.887, 1.904, 1.922, 1.938, 1.956]}, "saddle": {"mean_distance_from_Li_to_its_3_nearest_N_Å": [1.78, 1.796, 1.81, 1.825, 1.84]}, "barrier_eV": [1.641, 1.534, 1.431, 1.333, 1.24]}, "uniaxial_stress_along_[1 0 0]": {"strain_%": [-1.0, 0.0, 1.0], "stress_GPa": [-3.56, 0.0, 3.39], "volume_change_per_unit_strain": 0.52, "lowest_form": {"mean_distance_from_Li_to_its_3_nearest_N_Å": [1.915, 1.922, 1.928]}, "saddle": {"mean_distance_from_Li_to_its_3_nearest_N_Å": [1.806, 1.81, 1.816]}, "barrier_eV": [1.469, 1.431, 1.396]}}, "run_times": ["r²SCAN relaxation and search for lower states of the perfect supercell, in the DFT code (160 atoms): 79 s on 8 vCPUs (AMD EPYC).", "r²SCAN relaxation and search for lower states, in the DFT code (161 atoms): 73 s on 8 vCPUs (AMD EPYC).", "r²SCAN relaxations and searches for lower states under strain of the perfect supercell, in the DFT code, 3 runs (160 atoms): 119 to 241 s each on 8 vCPUs (AMD EPYC).", "r²SCAN relaxations and searches for lower states under strain, in the DFT code (161 atoms): 575 s on 8 vCPUs (AMD EPYC).", "r²SCAN saddle search and search for lower states, in the DFT code (161 atoms): 274 s on 8 vCPUs (AMD EPYC).", "r²SCAN saddle searches and searches for lower states under strain, in the DFT code (161 atoms): 634 s on 8 vCPUs (AMD EPYC).", "HSE06 relaxation and search for lower states of the perfect supercell, in the DFT code (160 atoms): 27 s on one H200.", "HSE06 relaxation and search for lower states, in the DFT code (161 atoms): 21 s on one H200.", "HSE06 saddle search and search for lower states, in the DFT code (161 atoms): 21 s on one H200.", "PBEsol relaxation and search for lower states of the perfect supercell, in the DFT code (160 atoms): 36 s on 8 vCPUs (AMD EPYC).", "PBEsol relaxation and search for lower states, in the DFT code (161 atoms): 49 s on 8 vCPUs (AMD EPYC).", "PBEsol saddle search and search for lower states, in the DFT code (161 atoms): 73 s on 8 vCPUs (Intel Xeon)."]}